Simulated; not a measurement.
{"formula": "YTeAt", "space_group": "Pmmn", "property": "spin–orbit splittings at the band edges", "method": {"name": "r²SCAN with spin–orbit coupling", "program": "dft", "known_error": "In our tests on 11 semiconductors with no atom heavier than tellurium, r²SCAN's split-off energies were typically 5% under the measured ones (in Carrier and Wei, arXiv:cond-mat/0403409), while its gaps are usually too narrow, and its spin splittings have had only one test against measurement (Sakano et al., arXiv:1205.3005)."}, "notes": ["The bands, and so the gap, were made self-consistent with spin–orbit coupling, with no atom moved.", "The crystal has an inversion, which with time reversal keeps every level twofold, so no band's spins are split.", "Coordinates of k are in the reciprocal axes of the conventional cell.", "The remaining notes are on the crystal's structure and ground state.", "Nearly all the compounds of At from which the hull is built are copies of like elements' compounds, so a missing competing phase is likelier than usual.", "Spin–orbit coupling, left out unless a result names it, is strong in At. In our r²SCAN tests it raised four astatides' formation energies by 0.2 eV per At atom, lowered KAtF₄'s by as much, and narrowed the astatides' gaps by up to 0.9 eV.", "The gap in r²SCAN+rVV10 is typically 20 to 30% too narrow, by our tests.", "With spin–orbit coupling a gap in r²SCAN+rVV10 is usually too narrow, so it needn't be nearer the real one than the gap without."], "structure": {"origin_choice": 2, "cell": {"a": 4.364, "b": 6.107, "c": 8.859}, "sites": [["Y", "2a", 0.25, 0.25, 0.1295], ["Te", "2b", 0.25, 0.75, 0.115], ["At", "2b", 0.25, 0.75, 0.6179]], "relaxed_in": "r²SCAN+rVV10", "starting_structure": "a guess, made by putting other elements into another crystal's structure, with its cell estimated from like compounds, by learned potentials and a fit to DFT's volumes"}, "values": {"r²SCAN_gap_without_the_coupling_eV": 1.63, "r²SCAN_gap_with_the_coupling_eV": 1.09, "valence_top_at": "Γ", "conduction_bottom_at": "near k = (0.49, 0, 0)", "valence_spin_splitting_meV": 0, "valence_spin_splitting_coefficient_α_eV_Å": 0, "conduction_spin_splitting_meV": 0, "conduction_spin_splitting_coefficient_α_eV_Å": 0}, "ground_state": {"method": "r²SCAN+rVV10", "program": "dft", "energy_above_hull_meV_per_atom": 1, "magnetic_order": "none"}, "notes_on_the_results": {"notes": ["Without the coupling, the valence edge at Γ has three levels within 165 meV. With it, the second pair of levels there lies 66 meV lower than the first, and the third 1.27 eV lower. The closest fit to one threefold level has a split-off energy of 1.24 eV. That doesn't count as a value, since without the coupling another level lies 1.09 eV lower, and the coupling here may be strong enough to mingle the two.", "Without the coupling, the conduction edge isn't a threefold level that lies clear of the other bands, so it gets no split-off energy."]}, "run_times": {"this_property": ["r²SCAN single point, 2 runs (6 atoms): 6 s (36 k-points) and 18 s (168 k-points) on 4 vCPUs (Intel Xeon).", "r²SCAN single point with band energies, 3 runs (6 atoms, 36 k-points): from 11 s (bands at 15 k-points) to 22 s (bands at 79 k-points) on 4 vCPUs (Intel Xeon), summing to 47 s.", "r²SCAN+SOC single point with band energies (6 atoms, 36 k-points, with a search for the band edges over many further k-points): 2.1 min on 16 vCPUs (Intel Xeon).", "Together these used 38 vCPU-minutes."]}}